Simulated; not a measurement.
{"formula": "BaHfS3", "space_group": "Pnma", "property": "effective masses", "method": {"name": "r²SCAN without spin–orbit coupling or phonons, as the bare bands' conductivity masses, averaged over each edge's carriers at 300 K", "program": "The DFT code and BoltzTraP2 26.3.1", "known_error": "In our tests against HSE06 with spin–orbit coupling, r²SCAN's mean masses were 8% off for the electrons of 12 semiconductors and 13% off for the holes of nine, which were mostly too light."}, "notes": ["A carrier's mass is the harmonic mean over directions.", "The distance to the next band is the least at one k-point, among the states within 0.1 eV of the edge.", "The remaining notes are on the crystal's structure and ground state.", "The gap in r²SCAN is typically 20 to 30% too narrow, by our tests.", "With spin–orbit coupling a gap in r²SCAN is usually too narrow, so it needn't be nearer the real one than the gap without."], "caution": "The crystal's structure or ground state is in some doubt; see the notes after the results.", "structure": {"cell": {"a": 7.059, "b": 9.958, "c": 7.014}, "sites": [["Ba", "4c", 0.041, 0.25, 0.4917], ["Hf", "4a", 0, 0, 0], ["S", "4c", 0.4961, 0.25, 0.5595], ["S", "8d", 0.2149, 0.5311, 0.7152]], "relaxed_in": "r²SCAN", "starting_structure": "a calculated one from the Materials Project"}, "values": {"electron_mass_mₑ": 0.39, "electron_masses_by_direction_mₑ": {"along b": 0.25, "along a": 0.51, "along c": 0.57}, "electron_density_of_states_mass_mₑ": 0.5, "effective_density_of_conduction_states_at_300_K_per_cm3": 8.8e+18, "conduction_bottom_at": "Γ", "distance_to_the_next_conduction_band_eV": 0.03, "hole_mass_mₑ": 1.7, "hole_masses_by_direction_mₑ": {"along b": 1.5, "along c": 1.7, "along a": 1.8}, "hole_density_of_states_mass_mₑ": 3.0, "effective_density_of_valence_states_at_300_K_per_cm3": 1.3e+20, "valence_top_at": "Γ", "distance_to_the_next_valence_band_eV": 0.0}, "ground_state": {"method": "r²SCAN", "program": "dft", "energy_above_hull_meV_per_atom": 0, "magnetic_order": "none"}, "notes_on_the_results": {"notes": ["The remaining notes are on the crystal's structure and ground state.", "Learned potentials relaxed some other structures of this formula and put them higher, and DFT didn't calculate them, so one may still be lower."]}, "run_times": {"this_property": ["r²SCAN single point with band energies, 6 runs (20 atoms, 24 k-points): from 11 s (bands at 30 k-points) to 53 s (bands at 320 k-points) on 16 vCPUs (AMD EPYC), summing to 3.4 min.", "BoltzTraP2, band interpolation and Boltzmann transport (20 atoms, 13 bands, 683 irreducible k-points): 19 s on 4 vCPUs (AMD EPYC).", "Together these used 55 vCPU-minutes."]}}